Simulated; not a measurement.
{"series": "Responses to fields and strains: ZrO2 with 1 La on cation sites, 1 X on cation sites and 1 anion vacancy, in a cell of 32 formula units, stress-free", "what_changes": "the element X", "about": "These values are gathered from the members' own records, and the series may have further members that aren't given here. A pair of members is compared in the methods that have both. The methods disagree on it if two put it in opposite orders, each by more than any stated margin, and it's otherwise too close to tell if one is within that margin. Signs are counted likewise. A percentage is null where the mean size is within the margin. Agreement between methods doesn't show that they're right.", "quantities": [{"quantity": "the polar phase's mean static permittivity", "methods_and_checks": ["DFT, for one domain at 0 K, from structures that the learned potential PET-MAD proposed. Each functional has its own relaxations. Against measurements, the static permittivity of stress-free cells in r²SCAN+rVV10 had errors of −31 to +145% (8 values) in HfO2 and its alloys and −11 to +27% (6 values) in ZrO2 and its alloys."], "members": [{"member": "Al", "r²SCAN+rVV10": 25.2, "r²SCAN": 26.1, "PBEsol": 26.5, "LDA": 24.8, "HSE06": 25.2}, {"member": "Y", "r²SCAN+rVV10": 25.5, "r²SCAN": 26.3, "PBEsol": 26.8, "LDA": 25.1, "HSE06": 25.4}, {"member": "Gd", "r²SCAN+rVV10": 25.6, "r²SCAN": 26.5, "PBEsol": 26.9, "LDA": 25.2, "HSE06": 25.5}, {"member": "Ga", "r²SCAN+rVV10": 25.3, "r²SCAN": 26.1, "PBEsol": 26.6, "LDA": 24.9, "HSE06": 25.3}, {"member": "Sc", "r²SCAN+rVV10": 25.5, "r²SCAN": 26.4, "PBEsol": 26.9, "LDA": 25.1, "HSE06": 25.4}], "agreement": {"margin": 0.3, "all methods": {"on_each_member's_sign": {"agree": 5, "disagree": 0}, "on_each_pair's_order": {"agree": 0, "disagree": 0, "too_close_to_tell": 10}}, "r²SCAN against r²SCAN+rVV10": {"on_each_member's_sign": {"agree": 5, "disagree": 0}, "on_each_pair's_order": {"agree": 1, "disagree": 0, "too_close_to_tell": 9}, "mean_difference": 0.86, "mean_absolute_difference_as_percent_of_the_mean_size": 3.4, "mean_absolute_difference_in_changes_between_members_as_percent_of_their_mean_size": null}, "PBEsol against r²SCAN+rVV10": {"on_each_member's_sign": {"agree": 5, "disagree": 0}, "on_each_pair's_order": {"agree": 1, "disagree": 0, "too_close_to_tell": 9}, "mean_difference": 1.32, "mean_absolute_difference_as_percent_of_the_mean_size": 5.2, "mean_absolute_difference_in_changes_between_members_as_percent_of_their_mean_size": null}, "LDA against r²SCAN+rVV10": {"on_each_member's_sign": {"agree": 5, "disagree": 0}, "on_each_pair's_order": {"agree": 1, "disagree": 0, "too_close_to_tell": 9}, "mean_difference": -0.4, "mean_absolute_difference_as_percent_of_the_mean_size": 1.6, "mean_absolute_difference_in_changes_between_members_as_percent_of_their_mean_size": null}, "HSE06 against r²SCAN+rVV10": {"on_each_member's_sign": {"agree": 5, "disagree": 0}, "on_each_pair's_order": {"agree": 0, "disagree": 0, "too_close_to_tell": 10}, "mean_difference": -0.06, "mean_absolute_difference_as_percent_of_the_mean_size": 0.2, "mean_absolute_difference_in_changes_between_members_as_percent_of_their_mean_size": null}}}, {"quantity": "the polar phase's e33, in C/m²", "methods_and_checks": ["DFT, for one domain at 0 K, from structures that the learned potential PET-MAD proposed. Each functional has its own relaxations. Signs are for an axis along the polarisation, as counted from the fluorite structure. This quantity wasn't checked against measurements in HfO2 or ZrO2."], "members": [{"member": "Al", "r²SCAN+rVV10": -1.81, "r²SCAN": -1.53, "PBEsol": -1.67, "LDA": -2.03, "HSE06": -1.43}, {"member": "Y", "r²SCAN+rVV10": -1.72, "r²SCAN": -1.51, "PBEsol": -1.6, "LDA": -1.85, "HSE06": -1.42}, {"member": "Gd", "r²SCAN+rVV10": -1.76, "r²SCAN": -1.55, "PBEsol": -1.63, "LDA": -1.89, "HSE06": -1.45}, {"member": "Ga", "r²SCAN+rVV10": -1.82, "r²SCAN": -1.55, "PBEsol": -1.67, "LDA": -2.03, "HSE06": -1.44}, {"member": "Sc", "r²SCAN+rVV10": -1.65, "r²SCAN": -1.45, "PBEsol": -1.54, "LDA": -1.79, "HSE06": -1.37}], "agreement": {"margin": 0.015, "all methods": {"on_each_member's_sign": {"agree": 5, "disagree": 0}, "on_each_pair's_order": {"agree": 6, "disagree": 1, "too_close_to_tell": 3}}, "r²SCAN against r²SCAN+rVV10": {"on_each_member's_sign": {"agree": 5, "disagree": 0}, "on_each_pair's_order": {"agree": 7, "disagree": 1, "too_close_to_tell": 2}, "mean_difference": 0.234, "mean_absolute_difference_as_percent_of_the_mean_size": 13.4, "mean_absolute_difference_in_changes_between_members_as_percent_of_their_mean_size": 51.2}, "PBEsol against r²SCAN+rVV10": {"on_each_member's_sign": {"agree": 5, "disagree": 0}, "on_each_pair's_order": {"agree": 9, "disagree": 0, "too_close_to_tell": 1}, "mean_difference": 0.13, "mean_absolute_difference_as_percent_of_the_mean_size": 7.4, "mean_absolute_difference_in_changes_between_members_as_percent_of_their_mean_size": 23.3}, "LDA against r²SCAN+rVV10": {"on_each_member's_sign": {"agree": 5, "disagree": 0}, "on_each_pair's_order": {"agree": 9, "disagree": 0, "too_close_to_tell": 1}, "mean_difference": -0.166, "mean_absolute_difference_as_percent_of_the_mean_size": 9.5, "mean_absolute_difference_in_changes_between_members_as_percent_of_their_mean_size": 60.5}, "HSE06 against r²SCAN+rVV10": {"on_each_member's_sign": {"agree": 5, "disagree": 0}, "on_each_pair's_order": {"agree": 6, "disagree": 1, "too_close_to_tell": 3}, "mean_difference": 0.33, "mean_absolute_difference_as_percent_of_the_mean_size": 18.8, "mean_absolute_difference_in_changes_between_members_as_percent_of_their_mean_size": 65.1}}}, {"quantity": "the polar phase's d33 with its plane clamped, in pm/V", "methods_and_checks": ["DFT, for one domain at 0 K, from structures that the learned potential PET-MAD proposed. Each functional has its own relaxations. Signs are for an axis along the polarisation, as counted from the fluorite structure. This quantity wasn't checked against measurements in HfO2 or ZrO2."], "members": [{"member": "Al", "r²SCAN+rVV10": -5.46, "r²SCAN": -4.49, "PBEsol": -5.14, "LDA": -6.26, "HSE06": -3.98}, {"member": "Y", "r²SCAN+rVV10": -4.89, "r²SCAN": -4.24, "PBEsol": -4.66, "LDA": -5.25, "HSE06": -3.81}, {"member": "Gd", "r²SCAN+rVV10": -5.07, "r²SCAN": -4.39, "PBEsol": -4.81, "LDA": -5.42, "HSE06": -3.94}, {"member": "Ga", "r²SCAN+rVV10": -5.46, "r²SCAN": -4.5, "PBEsol": -5.12, "LDA": -6.21, "HSE06": -3.96}, {"member": "Sc", "r²SCAN+rVV10": -4.6, "r²SCAN": -3.98, "PBEsol": -4.4, "LDA": -4.97, "HSE06": -3.61}], "agreement": {"margin": 0.05, "all methods": {"on_each_member's_sign": {"agree": 5, "disagree": 0}, "on_each_pair's_order": {"agree": 7, "disagree": 0, "too_close_to_tell": 3}}, "r²SCAN against r²SCAN+rVV10": {"on_each_member's_sign": {"agree": 5, "disagree": 0}, "on_each_pair's_order": {"agree": 9, "disagree": 0, "too_close_to_tell": 1}, "mean_difference": 0.776, "mean_absolute_difference_as_percent_of_the_mean_size": 15.2, "mean_absolute_difference_in_changes_between_members_as_percent_of_their_mean_size": 44.1}, "PBEsol against r²SCAN+rVV10": {"on_each_member's_sign": {"agree": 5, "disagree": 0}, "on_each_pair's_order": {"agree": 9, "disagree": 0, "too_close_to_tell": 1}, "mean_difference": 0.27, "mean_absolute_difference_as_percent_of_the_mean_size": 5.3, "mean_absolute_difference_in_changes_between_members_as_percent_of_their_mean_size": 16.2}, "LDA against r²SCAN+rVV10": {"on_each_member's_sign": {"agree": 5, "disagree": 0}, "on_each_pair's_order": {"agree": 9, "disagree": 0, "too_close_to_tell": 1}, "mean_difference": -0.526, "mean_absolute_difference_as_percent_of_the_mean_size": 10.3, "mean_absolute_difference_in_changes_between_members_as_percent_of_their_mean_size": 56.3}, "HSE06 against r²SCAN+rVV10": {"on_each_member's_sign": {"agree": 5, "disagree": 0}, "on_each_pair's_order": {"agree": 7, "disagree": 0, "too_close_to_tell": 3}, "mean_difference": 1.24, "mean_absolute_difference_as_percent_of_the_mean_size": 24.3, "mean_absolute_difference_in_changes_between_members_as_percent_of_their_mean_size": 62.0}}}, {"quantity": "the tetragonal phase's mean static permittivity", "methods_and_checks": ["DFT, for one domain at 0 K, from structures that the learned potential PET-MAD proposed. Each functional has its own relaxations. Against measurements, the static permittivity of stress-free cells in r²SCAN+rVV10 had errors of −31 to +145% (8 values) in HfO2 and its alloys and −11 to +27% (6 values) in ZrO2 and its alloys."], "members": [{"member": "Al", "note": "In r²SCAN and HSE06 the tetragonal cell has distorted with the cell's own period, and only 69 to 76% of the Hf and Zr that could have eight bonds keep them. That can halve its permittivity.", "r²SCAN+rVV10": 43.5, "r²SCAN": 43.5, "PBEsol": 46.8, "LDA": 34.7, "HSE06": 38.6}, {"member": "Y", "r²SCAN+rVV10": 46.6, "r²SCAN": 53.2, "PBEsol": 50.0, "LDA": 38.6, "HSE06": 49.2}, {"member": "Gd", "r²SCAN+rVV10": 46.8, "r²SCAN": 54.0, "PBEsol": 50.3, "LDA": 38.9, "HSE06": 49.5}, {"member": "Ga", "note": "In HSE06 the tetragonal cell has distorted with the cell's own period, and only 76% of the Hf and Zr that could have eight bonds keep them. That can halve its permittivity.", "r²SCAN+rVV10": 43.5, "r²SCAN": 48.2, "PBEsol": 46.1, "LDA": 34.0, "HSE06": 41.5}, {"member": "Sc", "note": "In r²SCAN and HSE06 the tetragonal cell has distorted with the cell's own period, and only 69 to 76% of the Hf and Zr that could have eight bonds keep them. That can halve its permittivity. The other methods are in a less distorted form.", "r²SCAN+rVV10": 46.1, "r²SCAN": 43.1, "PBEsol": 48.9, "LDA": 39.5, "HSE06": 36.7}], "agreement": {"margin": 0.4, "all methods": {"on_each_member's_sign": {"agree": 5, "disagree": 0}, "on_each_pair's_order": {"agree": 4, "disagree": 5, "too_close_to_tell": 1}}, "r²SCAN against r²SCAN+rVV10": {"on_each_member's_sign": {"agree": 5, "disagree": 0}, "on_each_pair's_order": {"agree": 6, "disagree": 1, "too_close_to_tell": 3}, "mean_difference": 3.1, "mean_absolute_difference_as_percent_of_the_mean_size": 9.5, "mean_absolute_difference_in_changes_between_members_as_percent_of_their_mean_size": 278.4}, "PBEsol against r²SCAN+rVV10": {"on_each_member's_sign": {"agree": 5, "disagree": 0}, "on_each_pair's_order": {"agree": 8, "disagree": 0, "too_close_to_tell": 2}, "mean_difference": 3.12, "mean_absolute_difference_as_percent_of_the_mean_size": 6.9, "mean_absolute_difference_in_changes_between_members_as_percent_of_their_mean_size": 24.7}, "LDA against r²SCAN+rVV10": {"on_each_member's_sign": {"agree": 5, "disagree": 0}, "on_each_pair's_order": {"agree": 6, "disagree": 2, "too_close_to_tell": 2}, "mean_difference": -8.16, "mean_absolute_difference_as_percent_of_the_mean_size": 18.0, "mean_absolute_difference_in_changes_between_members_as_percent_of_their_mean_size": 69.1}, "HSE06 against r²SCAN+rVV10": {"on_each_member's_sign": {"agree": 5, "disagree": 0}, "on_each_pair's_order": {"agree": 6, "disagree": 2, "too_close_to_tell": 2}, "mean_difference": -2.2, "mean_absolute_difference_as_percent_of_the_mean_size": 9.5, "mean_absolute_difference_in_changes_between_members_as_percent_of_their_mean_size": 326.8}}}, {"quantity": "the monoclinic phase's mean static permittivity", "methods_and_checks": ["DFT, for one domain at 0 K, from structures that the learned potential PET-MAD proposed. Each functional has its own relaxations. Against measurements, the static permittivity of stress-free cells in r²SCAN+rVV10 had errors of −31 to +145% (8 values) in HfO2 and its alloys and −11 to +27% (6 values) in ZrO2 and its alloys."], "members": [{"member": "Al", "r²SCAN+rVV10": 20.3, "r²SCAN": 20.8, "PBEsol": 21.2, "LDA": 19.9, "HSE06": 20.1}, {"member": "Y", "r²SCAN+rVV10": 20.1, "r²SCAN": 20.5, "PBEsol": 21.0, "LDA": 19.7, "HSE06": 19.7}, {"member": "Gd", "r²SCAN+rVV10": 20.2, "r²SCAN": 20.6, "PBEsol": 21.1, "LDA": 19.8, "HSE06": 19.8}, {"member": "Ga", "r²SCAN+rVV10": 20.3, "r²SCAN": 20.8, "PBEsol": 21.2, "LDA": 20.0, "HSE06": 20.0}, {"member": "Sc", "r²SCAN+rVV10": 20.1, "r²SCAN": 20.5, "PBEsol": 21.0, "LDA": 19.8, "HSE06": 19.7}], "agreement": {"margin": 0.2, "all methods": {"on_each_member's_sign": {"agree": 5, "disagree": 0}, "on_each_pair's_order": {"agree": 0, "disagree": 0, "too_close_to_tell": 10}}, "r²SCAN against r²SCAN+rVV10": {"on_each_member's_sign": {"agree": 5, "disagree": 0}, "on_each_pair's_order": {"agree": 0, "disagree": 0, "too_close_to_tell": 10}, "mean_difference": 0.44, "mean_absolute_difference_as_percent_of_the_mean_size": 2.2, "mean_absolute_difference_in_changes_between_members_as_percent_of_their_mean_size": null}, "PBEsol against r²SCAN+rVV10": {"on_each_member's_sign": {"agree": 5, "disagree": 0}, "on_each_pair's_order": {"agree": 0, "disagree": 0, "too_close_to_tell": 10}, "mean_difference": 0.9, "mean_absolute_difference_as_percent_of_the_mean_size": 4.5, "mean_absolute_difference_in_changes_between_members_as_percent_of_their_mean_size": null}, "LDA against r²SCAN+rVV10": {"on_each_member's_sign": {"agree": 5, "disagree": 0}, "on_each_pair's_order": {"agree": 0, "disagree": 0, "too_close_to_tell": 10}, "mean_difference": -0.36, "mean_absolute_difference_as_percent_of_the_mean_size": 1.8, "mean_absolute_difference_in_changes_between_members_as_percent_of_their_mean_size": null}, "HSE06 against r²SCAN+rVV10": {"on_each_member's_sign": {"agree": 5, "disagree": 0}, "on_each_pair's_order": {"agree": 0, "disagree": 0, "too_close_to_tell": 10}, "mean_difference": -0.34, "mean_absolute_difference_as_percent_of_the_mean_size": 1.7, "mean_absolute_difference_in_changes_between_members_as_percent_of_their_mean_size": null}}}]}